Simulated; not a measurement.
{"formula": "La4As3S", "space_group": "Cmmm", "property": "relaxed structure and formation energy", "method": {"name": "r²SCAN+rVV10", "program": "dft"}, "notes": ["A learned potential took the relaxation's first steps, and DFT finished it. No distortion of lower symmetry was looked for, except any that an order of spins or orbitals brings, so the crystal may be unstable against one.", "The hull is built from a list of measured and predicted phases of these elements, in the same method. Most of those were relaxed by a learned potential and then loosely by DFT, which in a few left the potential's cell as it was.", "The states at the Fermi level are averaged over about 0.1 eV.", "A label such as La1 counts that element's sites, in the structure's order.", "The formation energy is relative to double hcp La, grey As and orthorhombic S₈.", "Our list of phases has no other structure of this formula, so none was compared."], "structure": {"cell": {"a": 8.624, "b": 12.204, "c": 4.316}, "sites": [["La", "4g", 0.2504, 0, 0], ["La", "4j", 0, 0.2498, 0.5], ["As", "2c", 0.5, 0, 0.5], ["As", "4e", 0.25, 0.25, 0], ["S", "2d", 0, 0, 0.5]], "relaxed_in": "r²SCAN+rVV10", "before_relaxation": {"source": "a calculated one from the Alexandria database", "space_group": "Cmmm", "cell": {"a": 8.649, "b": 12.229, "c": 4.333}, "sites": [["La", "4g", 0.2499, 0, 0], ["La", "4j", 0, 0.2495, 0.5], ["As", "2c", 0.5, 0, 0.5], ["As", "4e", 0.25, 0.25, 0], ["S", "2d", 0, 0, 0.5]]}}, "values": {"formation_energy_eV_per_atom": -2.02, "energy_above_hull_meV_per_atom": 3, "cohesive_energy_eV_per_atom": 5.67, "band_gap_eV": 0.0, "states_at_fermi_level_per_eV_per_atom": 0.25, "unenhanced_sommerfeld_coefficient_mJ_per_K2_per_mol_of_atoms": 0.6, "density_g_per_cm3": 5.94, "volume_Å3_per_atom": 28.39, "magnetic_order": "none", "dimensions_of_bonding": 3, "is_polar": false, "nearest_neighbours_Å": {"La–As": 3.05, "La–S": 3.05}, "neighbours": {"La1": "4 As at 3.05 Å and 2 S at 3.05 Å [LaAs₄S₂ octahedron]", "La2": "1 S at 3.05 Å and 5 As at 3.05 Å [LaSAs₅ octahedron]", "As1": "6 La at 3.05 Å", "As2": "6 La at 3.05 Å", "S": "6 La at 3.05 Å"}, "lowest_mixture_of_other_formulas": [{"formula": "La3As2S", "space_group": "Immm", "share_of_atoms": 0.5, "formation_energy_eV_per_atom": -2.078, "structure_is_from": "Alexandria"}, {"formula": "La6As5S", "space_group": "C2/m", "share_of_atoms": 0.5, "formation_energy_eV_per_atom": -1.968, "structure_is_from": "Alexandria"}], "energy_above_that_mixture_meV_per_atom": 3}, "notes_on_the_results": {"notes": ["Through its 4 As and 2 S, La1 shares edges with 12 La, and corners with 6 La (La–As/S–La 180°). Through its 5 As and 1 S, La2 shares edges with 12 La, and corners with 6 La (La–S/As–La 180°).", "The relaxed crystal is itself among the listed phases, one from Alexandria.", "No lower state came from starting with parallel spins."], "on_the_method": {"known_error": "On compounds with a large volume per atom in our tests, it missed measured formation enthalpies by 0.06 eV per atom and volumes by 1.7% on average. Its competing phases and elements may have used any of our builds. Put on one zero, their energies agreed within 0.13 meV per atom in nine of ten, but about one magnetic run in fifty ended in another state."}}, "run_times": {"relaxation_and_ground_state": ["The learned potential PET-MAD, first guess at the structure, which DFT may not use (8 atoms): 13 s on 4 vCPUs (AMD EPYC).", "r²SCAN+rVV10 single point, 5 runs (8 atoms): from 8 s (128 k-points, light settings) to 19 s (384 k-points) on 4 vCPUs (AMD EPYC), summing to 67 s.", "r²SCAN+rVV10 relaxation (8 atoms, 180 k-points, 4 steps): 11 s on 16 vCPUs (AMD EPYC).", "r²SCAN+rVV10 single point with band energies (8 atoms, 224 k-points, bands at 168 k-points): 15 s on 16 vCPUs (AMD EPYC).", "Together these used 12 vCPU-minutes."]}}